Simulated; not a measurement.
{"formula": "Cu2GeS3", "space_group": "Cc", "property": "point defect", "of": {"defect": "interstitial Cu"}, "method": {"name": "HSE06 supercell at one k-point, with the atoms held where r²SCAN left them after a search in PBEsol, and corrected for its size", "program": "VASP 6.6.1, with our DFT code for the band gap and the permittivities, and pydefect 0.10.1 for the correction", "known_error": "This sort of defect wasn't checked systematically, but donors' levels deeper than 0.1 eV were 0.3 eV from measured ones on average, and anion vacancies' 0.5 eV."}, "notes": ["Where Cu has a partly filled d or f shell, its levels are less sure, since its structures and spins are r²SCAN's, and a hybrid too can misplace such a shell.", "Only its likeliest places were calculated, so a lower one may have been missed. Only the nearest neighbours are listed, so longer bonds may be left out.", "The remaining notes are on the crystal's structure and ground state.", "r²SCAN puts Cu's and Ag's filled d levels too high, so such a compound's gap is typically 0.6 to 1.1 eV too narrow, and can close."], "caution": "Some of these results are doubtful; see the notes after them.", "structure": {"cell": {"a": 6.423, "b": 11.211, "c": 6.443, "beta": 109.05}, "sites": [["Cu", "4a", 0, 0.0848, 0], ["Cu", "4a", 0.0043, 0.2521, 0.4993], ["Ge", "4a", 0.02, 0.4126, 0.0186], ["S", "4a", 0.3796, 0.0824, 0.1328], ["S", "4a", 0.3807, 0.2471, 0.6259], ["S", "4a", 0.384, 0.4155, 0.1243]], "relaxed_in": "r²SCAN", "starting_structure": "a calculated one from the Materials Project"}, "values": {"host_band_gap_eV": 1.19, "stable_charges": [1, -1], "further_charges_may_be_stable": true, "transition_levels": [{"charges": "+1/-1", "above_valence_band_eV": 1.17, "below_conduction_band_eV": 0.03}]}, "ground_state": {"method": "r²SCAN", "program": "our DFT code", "energy_above_hull_meV_per_atom": 9, "magnetic_order": "none"}, "notes_on_the_results": {"notes": ["Charges from +3 to −1 were calculated, in a supercell of 48 atoms whose images lie 9.8 Å apart. There, at one mean-value k-point, away from Γ, VASP relaxed ten defect structures with PBEsol, and then, with r²SCAN, the best at each charge that the defect held. A relaxation stops, often at its first step in the second functional, once it is predicted to gain under 4 meV more in the first or 8 meV in the second, and that gain is counted. One that runs out of steps may have up to 50 meV left. The size correction (after Kumagai and Oba) uses a static permittivity of 10.9 to 13.5 by axis, from our DFT code's perturbation theory with r²SCAN. That functional gives this crystal a direct gap of only 0.43 eV, so the permittivity is a rough one, from a coarse k-mesh that avoids the points of high symmetry.", "VASP then ran HSE06 on three of the defect's structures and on the perfect cell, with the atoms held. Those are the states that were stable in r²SCAN or might become so, and the hybrid hasn't tested any other charge. The valence-band top is the perfect cell's highest level, moved by r²SCAN's step from its k-point to the true top, and the gap of 1.2 eV is HSE06's by our DFT code.", "As the Fermi level rises through the gap, the defect's charge goes from +1 to −1. (+1/−1) lies 1.17 eV above the valence-band top and 0.03 eV below the conduction-band bottom. It takes more than one electron at once, but there the charge 0 lies 0.01 eV higher by a hydrogen-like estimate, so near that a negative U isn't shown.", "Counting from the valence-band top, the study from r²SCAN's energies, in the same gap, has (+1/−1) at 1.18 eV.", "At a charge of +1, it has 3 S at 2.22 to 2.30 Å and 3 Cu at 2.39 to 2.43 Å. At a charge of −1, it has 4 S at 2.33 to 2.75 Å, 3 Cu at 2.48 to 2.60 Å and 1 Ge at 2.62 Å, and one Ge atom has moved 0.8 Å away from it.", "The level (+1/−1) lies so near the conduction-band bottom that the charge −1 may not be stable."]}, "run_times": {"this_property": ["Our DFT code, r²SCAN single point (12 atoms, 36 k-points): 11 s on 4 vCPUs (AMD EPYC).", "Our DFT code, HSE06 single point with band energies (12 atoms, 80 k-points, bands at 3 k-points): 2.4 min on 16 vCPUs (AMD EPYC).", "Our DFT code, r²SCAN single point with band energies (12 atoms, 100 k-points, bands at 4 k-points): 19 s on 4 vCPUs (AMD EPYC).", "Our DFT code, r²SCAN DFPT permittivity and Born charges with their ground state (12 atoms, 36 k-points): 2.9 min on 16 vCPUs (AMD EPYC).", "Our DFT code, r²SCAN DFPT Γ-point phonons with their ground state (12 atoms, 36 k-points): 16 min on 16 vCPUs (AMD EPYC).", "pydefect, finite-size charge corrections, 12 runs: 2 to 3 s each on 4 vCPUs (AMD EPYC), summing to 32 s.", "Its runs, timed or not, include those on the perfect crystal, and the semilocal search for the defect's structures."]}}